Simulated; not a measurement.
{"title": "Cl* + H* → HCl(g), at the two atoms of one dimer (Si–Cl and Si–H) on otherwise Cl-covered Si(001)-2×1", "sort": "recombinative desorption", "process": "epitaxy on Si from the vapour, or its doping, pretreatment or contamination", "equation": "Cl* + H* → HCl(g)", "surface": "Cl-covered Si(001)-2×1: rows of dimers, eight to a cell. Each dangling bond bears Cl, except at the reacting site. The site is the two atoms of one dimer (Si and Si), of which the first bears Cl and the second H. In the equation, * marks a group on the surface.", "series": [{"series": "recombinative desorption, as the cover of the other sites changes (reaction: Cl* + H* → HCl(g); crystal: Si; face: (001)-2×1; at the two atoms of one dimer (Si–Cl and Si–H))", "what_changes": "the cover of the other sites", "here": "Cl"}, {"series": "recombinative desorption, as the reaction changes (crystal: Si; face: (001)-2×1; cover of the other sites: Cl; site: the two atoms of one dimer)", "what_changes": "the reaction", "here": "Cl* + H* → HCl(g), at the two atoms of one dimer (Si–Cl and Si–H)"}, {"series": "recombinative desorption, as the crystal changes (reaction: Cl* + H* → HCl(g); face: (001)-2×1; cover of the other sites: Cl; site: the two atoms of one dimer)", "what_changes": "the crystal", "here": "Si, at the two atoms of one dimer (Si–Cl and Si–H)"}, {"series": "recombinative desorption, as the face changes (reaction: Cl* + H* → HCl(g); crystal: Si; cover of the other sites: Cl)", "what_changes": "the face", "here": "(001)-2×1, at the two atoms of one dimer (Si–Cl and Si–H)"}, {"series": "recombinative desorption, as the site's atoms change (reaction: Cl* + H* → HCl(g); crystal: Si; face: (001)-2×1; cover of the other sites: Cl; site: the two atoms of one dimer)", "what_changes": "the site's atoms", "here": "at the two atoms of one dimer (Si–Cl and Si–H)"}], "method": {"slab": "The slab has 7 atomic layers, and was built at the bulk's r²SCAN+rVV10 lattice constants. Its lowest two layers are held, as is the underside's ending of H. The top's reconstruction and cover were chosen, and weren't tested against others. For this record DFT relaxed all but the 64 held atoms of the slab's 160 (Si₁₁₂H₃₃Cl₁₅), in a periodic cell of 15.37 by 15.37 Å at 90° (2.36 nm²) that is 25 Å high.", "dft": "Plane-wave PAW DFT in our DFT code, with a cutoff of 510 eV (around which the plane waves fade out), the single k-point (0.25, 0.25), Gaussian smearing of 0.02 eV and a dipole correction. Each gas is one molecule in a box, at the same cutoff. Structures were converged on r²SCAN+rVV10's own forces, to 0.03 eV/Å unless a doubt says otherwise, by our optimiser, in which a learned potential only chooses the next point. Each energy is then a single point with a search for lower electronic states, magnetic ones included. The values in HSE06-D3(BJ), rev-vdW-DF2 and RPBE are such single points on r²SCAN+rVV10's structures, and not those methods' own minima or saddles. RPBE has no dispersion term, so can put a state that dispersion binds, as it does a large adsorbed molecule, far too high.", "search": "Paths were searched with the potential PET-MAD (PET-MAD-S 1.6, learned from r²SCAN without spin), with D3(BJ) added. From 3 choices of reacting atoms it relaxed 95 poses with the bonds half made, tried to climb from 3 of them to saddles, and drove the bonds from 10 other starts, and found 11 paths, repeats included. One of the lowest paths was then tried in DFT. Each saddle has a negative curvature in DFT, and was followed down on both sides. A lower path, or another reaction altogether, may exist.", "clusters": "A value “on a cluster” is the slab's in HSE06-D3(BJ), plus the named method's less HSE06-D3(BJ)'s on H13ClSi9, which is cut from each structure around the reacting atoms, with H on its 12 cut bonds. A gas is its own cluster. Those runs are our DFT code's, all-electron and scalar-relativistic, with the functionals in x2c-TZVPPall with added diffuse functions, and with no counterpoise correction. CCSD(T) is on restricted Hartree–Fock orbitals, with a frozen core and frozen natural orbitals, in x2c-TZVPPall, and MP2 adds the step to x2c-QZVPPall with diffuse functions, without extrapolating. Whatever the cluster leaves out, such as most of a molecule's binding by dispersion, stays the hybrid's. As a test of the cut, the change from r²SCAN+rVV10 to HSE06-D3(BJ) in the barrier differs by 0.03 eV between cluster and slab, or 1% of that value.", "zero_point_terms": "They are harmonic, from the vibrations of 8 atoms at and around the reacting bonds, with all the others held. Each is for r²SCAN+rVV10's own states, and needn't suit a method whose value is between others."}, "known_errors": ["This sort of step missed our check against measurements. Against 6 measured barriers to the desorption of H₂ from Si, Ge and diamond, and of HCl and HBr from Ge, with zero-point terms added and the lowest of our mechanisms for each, r²SCAN+rVV10 was off by 0.33 eV on average (15% of their mean size), and too high in 4. On the same structures the error was 0.34 eV (15%) in HSE06-D3(BJ), 0.43 eV (19%) in rev-vdW-DF2, 0.49 eV (21%) in RPBE. Of 8 differences over 0.3 eV between those cases, r²SCAN+rVV10 had the right sign in 8, and was off by 0.63 eV (39%) on average. Most of the references rest on desorption peaks with an assumed prefactor, and are uncertain by about 15%. The largest misses, on diamond, are each for one mechanism. ", "In 94 random steps of this kind, a second search with two to four times the tries found a path more than 0.1 eV lower, or one with no barrier, in 6, where barriers averaged 1.0 eV. Six slower ones hadn't ended, and neither search can find a mechanism that wasn't among its routes.", "On our structures, mostly of non-metals, VASP's single points repeated 133 of r²SCAN+rVV10's barriers to 0.008 eV on average (1% of their mean size), and 159 reaction energies to 0.012 eV (1%). A finer k-mesh moved such values by under 0.01 eV on average (under 1%), and by 0.17 eV at most.", "Energies are electronic ones, extrapolated to no smearing, with no zero-point, thermal or entropy terms and no spin–orbit coupling. They hold for this slab and coverage, and the slab's size wasn't varied for this case."], "doubts": ["Some of these results are doubtful; see the notes after them."], "reacting_bonds": {"site_and_mechanism": "the two groups join and leave", "bonds_to_form": ["Cl160–H159"], "bonds_to_break": ["Si12–H159"], "bonds_free_to_break_or_stay": ["Si11–Cl160"]}, "outcome": "One saddle was found on the path. The path's largest rise is from the surface before the step to the products apart.", "values": [{"quantity": "barrier", "definition": "The energy of the saddle less that of the surface before the step.", "eV": {"r²SCAN+rVV10": 2.61, "CCSD(T) on a cluster": 2.59, "HSE06-D3(BJ)": 2.52, "rev-vdW-DF2": 2.36, "RPBE": 2.36, "ωB97M-V on a cluster": 2.58}, "agreement": "The slab's 3 methods with dispersion span 0.25 eV, or 10% of r²SCAN+rVV10's value.", "zero_point_term_to_add_eV": {"r²SCAN+rVV10": -0.04}}, {"quantity": "reverse barrier", "definition": "The energy of the saddle less that of the path's end.", "eV": {"r²SCAN+rVV10": 0.13, "CCSD(T) on a cluster": 0.12, "HSE06-D3(BJ)": 0.12, "rev-vdW-DF2": 0.15, "RPBE": 0.1, "ωB97M-V on a cluster": 0.13}, "agreement": "The slab's 3 methods with dispersion span 0.03 eV, or 23% of r²SCAN+rVV10's value.", "zero_point_term_to_add_eV": {"r²SCAN+rVV10": -0.01}}, {"quantity": "largest rise", "definition": "Each method's own largest rise from one state to a later one, between the reactants and the products, among the states that it calculated. In r²SCAN+rVV10 it's from the surface before the step to the products apart.", "eV": {"r²SCAN+rVV10": 3.04, "CCSD(T) on a cluster": 2.96, "HSE06-D3(BJ)": 2.99, "rev-vdW-DF2": 2.78, "RPBE": 2.37, "ωB97M-V on a cluster": 3.08}, "agreement": "The slab's 3 methods with dispersion span 0.26 eV, or 9% of r²SCAN+rVV10's value.", "zero_point_term_to_add_eV": {"r²SCAN+rVV10": -0.08}}, {"quantity": "reaction energy", "definition": "The energy of the products apart less that of the surface before the step. It's negative where the step releases energy. The surface after is the lowest of 3 relaxed forms.", "eV": {"r²SCAN+rVV10": 3.04, "CCSD(T) on a cluster": 2.96, "HSE06-D3(BJ)": 2.99, "rev-vdW-DF2": 2.78, "RPBE": 2.37, "ωB97M-V on a cluster": 3.08}, "agreement": "The slab's 3 methods with dispersion agree on the sign, and span 0.26 eV, or 9% of r²SCAN+rVV10's value. RPBE, without dispersion, has the same sign as r²SCAN+rVV10.", "zero_point_term_to_add_eV": {"r²SCAN+rVV10": -0.08}}, {"quantity": "reaction energy before anything leaves", "definition": "The energy of the path's end less that of the surface before the step.", "eV": {"r²SCAN+rVV10": 2.48, "CCSD(T) on a cluster": 2.47, "HSE06-D3(BJ)": 2.39, "rev-vdW-DF2": 2.21, "RPBE": 2.27, "ωB97M-V on a cluster": 2.46}, "agreement": "The slab's 3 methods with dispersion agree on the sign, and span 0.27 eV, or 11% of r²SCAN+rVV10's value. RPBE, without dispersion, has the same sign as r²SCAN+rVV10.", "zero_point_term_to_add_eV": {"r²SCAN+rVV10": -0.03}}, {"quantity": "desorption energy of what leaves", "definition": "The energy of the products apart less that of the path's end. It includes the surface's relaxation afterwards, and no barrier to it was searched for.", "eV": {"r²SCAN+rVV10": 0.56, "CCSD(T) on a cluster": 0.49, "HSE06-D3(BJ)": 0.59, "rev-vdW-DF2": 0.57, "RPBE": 0.11, "ωB97M-V on a cluster": 0.63}, "agreement": "The slab's 3 methods with dispersion agree on the sign, and span 0.03 eV, or 5% of r²SCAN+rVV10's value. RPBE, without dispersion, has the same sign as r²SCAN+rVV10.", "zero_point_term_to_add_eV": {"r²SCAN+rVV10": -0.05}}], "rate_constants": {"about": "log₁₀ of rates in s⁻¹ over one saddle at one site, by harmonic transition-state theory. Each takes its method's energies, and r²SCAN+rVV10's quantum vibrations of the atoms that the zero-point terms cover, with those under 50 cm⁻¹ raised to that. The spread is that of the methods with dispersion. It isn't the whole error, since tunnelling, other paths, anharmonic motion and the other atoms' entropy are left out. None is given where a barrier is too low for the theory, or from a molecule that the method binds by under 3kT. They haven't been checked against measurements, and aren't rates of growth or etching.", "tables": [{"of": "From the surface before the step over the saddle. The products lie above this saddle, so the whole step can be far slower.", "rates": [{"celsius": 400, "log10_per_second": {"r²SCAN+rVV10": -5.4, "CCSD(T) on a cluster": -5.3, "HSE06-D3(BJ)": -4.8, "rev-vdW-DF2": -3.6, "RPBE": -3.6, "ωB97M-V on a cluster": -5.2}, "spread_in_decades": 1.8}, {"celsius": 600, "log10_per_second": {"r²SCAN+rVV10": -0.9, "CCSD(T) on a cluster": -0.8, "HSE06-D3(BJ)": -0.4, "rev-vdW-DF2": 0.5, "RPBE": 0.5, "ωB97M-V on a cluster": -0.8}, "spread_in_decades": 1.4}, {"celsius": 800, "log10_per_second": {"r²SCAN+rVV10": 1.9, "CCSD(T) on a cluster": 2.0, "HSE06-D3(BJ)": 2.3, "rev-vdW-DF2": 3.1, "RPBE": 3.1, "ωB97M-V on a cluster": 2.0}, "spread_in_decades": 1.2}, {"celsius": 1000, "log10_per_second": {"r²SCAN+rVV10": 3.8, "CCSD(T) on a cluster": 3.9, "HSE06-D3(BJ)": 4.2, "rev-vdW-DF2": 4.8, "RPBE": 4.8, "ωB97M-V on a cluster": 3.9}, "spread_in_decades": 1.0}]}]}, "notes": ["HSE06-D3(BJ)'s values, and those on a cluster that build on them, are less sure, since the program warned of the surface after the step (dispersion reference change)."], "states": {"about": "All of these are r²SCAN+rVV10's, unless a key names another method. An atom's number is its place in the cell, and a bonded neighbour is any atom within about 1.3 times the sum of the covalent radii, which at a saddle can be a mere contact. Energies count from the surface before the step, with any arriving gas far away. An imaginary wavenumber is from DFT's curvature along a direction that the optimiser's model gave, so its size is a lower limit. Stiff vibrations are the harmonic ones above 1300 cm⁻¹, of the atoms around the reacting bonds alone. Bader's charges are left out where their basins were doubtful, and on a slab with covalent bonds between like atoms, where their signs can mislead. Löwdin's are on another scale, and are too positive by the electrons that their orbitals miss, as their mean shows. A slab's gap and edges are those of the whole thin slab at its k-points, surface states and underside included, so they aren't the material's own. Those points omit Γ, so they can overstate even the slab's gap, and serve only to compare states. Where a molecule has no bound empty level, its LUMO is a state of its box. The dipole is the whole cell's, and is positive where its positive end is on top.", "in_order": [{"state": "the surface before the step", "is": "a minimum", "energy_eV": 0.0, "lengths_Å": {"Cl160–H159": 3.72, "Si12–H159": 1.49, "Si11–Cl160": 2.06}, "stiff_vibrations_per_cm": [2189], "bonded_neighbours_Å": {"Si11": "Cl160 2.06, Si23 2.36, Si27 2.36, Si12 2.41", "Si12": "H159 1.49, Si24 2.36, Si28 2.36, Si11 2.41", "H159": "Si12 1.49", "Cl160": "Si11 2.06"}, "loewdin_charges_e": {"Si11": 0.39, "Si12": 0.16, "H159": -0.01, "Cl160": -0.2, "mean of all atoms": 0.04}, "gap_eV": {"r²SCAN+rVV10": 1.84, "HSE06-D3(BJ)": 2.31}, "band_edges_from_the_vacuum_eV": {"r²SCAN+rVV10": {"highest_filled": -6.34, "lowest_empty": -4.5}, "HSE06-D3(BJ)": {"highest_filled": -6.67, "lowest_empty": -4.36}}, "dipole_e_Å": -1.14}, {"state": "the path's start", "is": "a minimum", "energy_eV": 0.0, "lengths_Å": {"Cl160–H159": 3.71, "Si12–H159": 1.49, "Si11–Cl160": 2.06}}, {"state": "the saddle", "is": "a saddle", "energy_eV": 2.61, "lengths_Å": {"Cl160–H159": 1.29, "Si12–H159": 3.32, "Si11–Cl160": 2.58}, "angles_deg": {"Si12–H159–Cl160": 102, "Si11–Cl160–H159": 91}, "imaginary_wavenumber_per_cm": 162, "stiff_vibrations_per_cm": [2834], "bonded_neighbours_Å": {"Si11": "Si23 2.34, Si27 2.35, Si12 2.37, Cl160 2.58", "Si12": "Si11 2.37, Si28 2.39, Si24 2.39", "H159": "Cl160 1.29", "Cl160": "H159 1.29, Si11 2.58"}, "loewdin_charges_e": {"Si11": 0.26, "Si12": -0.17, "H159": 0.3, "Cl160": 0.03, "mean of all atoms": 0.04}, "gap_eV": {"r²SCAN+rVV10": 1.47, "HSE06-D3(BJ)": 1.88}, "dipole_e_Å": -0.85}, {"state": "the path's end", "is": "a minimum", "energy_eV": 2.48, "lengths_Å": {"Cl160–H159": 1.34, "Si12–H159": 4.09, "Si11–Cl160": 2.45}, "stiff_vibrations_per_cm": [2128], "bonded_neighbours_Å": {"Si11": "Si27 2.35, Si23 2.36, Si12 2.38, Cl160 2.45", "Si12": "Si11 2.38, Si28 2.39, Si24 2.39", "H159": "Cl160 1.34", "Cl160": "H159 1.34, Si11 2.45"}, "loewdin_charges_e": {"Si11": 0.27, "Si12": -0.14, "H159": 0.25, "Cl160": 0.02, "mean of all atoms": 0.04}, "gap_eV": {"r²SCAN+rVV10": 1.43, "HSE06-D3(BJ)": 1.84}, "dipole_e_Å": -0.92}, {"state": "the surface after the step", "is": "a minimum", "bonded_neighbours_Å": {"Si11": "Si12 2.30, Si23 2.33, Si27 2.33", "Si12": "Si11 2.30, Si24 2.38, Si28 2.38"}, "loewdin_charges_e": {"Si11": 0.24, "Si12": -0.08, "mean of all atoms": 0.04}, "gap_eV": {"r²SCAN+rVV10": 1.17, "HSE06-D3(BJ)": 1.56}, "band_edges_from_the_vacuum_eV": {"r²SCAN+rVV10": {"highest_filled": -6.07, "lowest_empty": -4.91}, "HSE06-D3(BJ)": {"highest_filled": -6.33, "lowest_empty": -4.77}}, "dipole_e_Å": -1.12}, {"state": "the leaving gas", "is": "a molecule of HCl", "lengths_Å": {"Cl160–H159": 1.28}, "stiff_vibrations_per_cm": [2976], "bonded_neighbours_Å": {"H159": "Cl160 1.28", "Cl160": "H159 1.28"}, "loewdin_charges_e": {"H159": 0.28, "Cl160": -0.19, "mean of all atoms": 0.05}, "homo_lumo_gap_eV": {"r²SCAN+rVV10": 7.77, "HSE06-D3(BJ)": 8.29}}]}, "structures": {"about": "Positions in Å of the reacting groups and the atoms that hold them, with the vacuum along +z. The slab is periodic in its plane, so two bonded atoms may be printed a cell apart. The minima and saddles are r²SCAN+rVV10's.", "the path's start": "Si11 8.42 7.69 14.99; Si12 10.83 7.69 15.01; Si23 7.79 5.77 13.77; Si24 11.43 5.78 13.77; Si27 7.79 9.61 13.77; Si28 11.43 9.60 13.77; H159 11.34 7.69 16.40; Cl160 7.66 7.69 16.91", "the saddle": "Si11 8.70 7.69 14.70; Si12 10.99 7.69 15.29; Si23 7.79 5.74 13.75; Si24 11.41 5.86 13.82; Si27 7.80 9.63 13.74; Si28 11.42 9.52 13.80; H159 8.63 8.34 17.53; Cl160 7.62 7.71 17.04", "the path's end": "Si11 8.70 7.70 14.76; Si12 11.01 7.69 15.31; Si23 7.80 5.76 13.77; Si24 11.41 5.87 13.81; Si27 7.81 9.60 13.68; Si28 11.42 9.50 13.80; H159 7.61 9.27 16.94; Cl160 7.54 7.93 16.91"}, "notes_on_the_results": {"doubts": ["At the saddle none of the step's own bonds is clearly forming or breaking: each is either well beyond a bond's length or little changed by the unstable mode, in which H159 moves most. So it's either a very loose saddle or that of another motion on the way, such as a group's turning. Values that rest on it are this path's, and a better path may lie lower."]}, "run_times": ["relaxations with the learned potential PET-MAD and D3(BJ) (160 atoms): 24 s on 8 vCPUs (Intel Xeon).", "search for the step's paths with the learned potential PET-MAD and D3(BJ) (160 atoms): 4,013 s on 16 vCPUs (AMD EPYC).", "r²SCAN+rVV10 relaxation in our DFT code, with the learned potential PET-MAD choosing the steps, 4 runs (158 to 160 atoms): 70 to 127 s each on 16 vCPUs (AMD EPYC).", "r²SCAN+rVV10 single point in our DFT code, with a search for lower electronic states, 8 runs (158 to 160 atoms): 132 to 264 s each on 16 vCPUs (AMD EPYC, Intel Xeon).", "r²SCAN+rVV10 search for saddles and their ends in our DFT code, with the learned potential PET-MAD choosing the steps (160 atoms): 3,602 s on 16 vCPUs (Intel Xeon).", "r²SCAN+rVV10 relaxation of a molecule in our DFT code, with the learned potential PET-MAD choosing the steps (2 atoms): 23 s on 8 vCPUs (AMD EPYC).", "r²SCAN+rVV10 single point of a molecule in our DFT code, with a search for lower electronic states (2 atoms): 26 s on 8 vCPUs (AMD EPYC).", "rev-vdW-DF2 single point of a molecule in our DFT code, with a search for lower electronic states (2 atoms): 19 s on 8 vCPUs (Intel Xeon).", "RPBE single point of a molecule in our DFT code, with a search for lower electronic states (2 atoms): 12 s on 8 vCPUs (AMD EPYC).", "HSE06-D3(BJ) single point of a molecule in our DFT code, with a search for lower electronic states (2 atoms): 15 s on 8 vCPUs (Intel Xeon).", "rev-vdW-DF2 single point in our DFT code, with a search for lower electronic states (160 atoms): 70 s on 16 vCPUs (AMD EPYC).", "RPBE single point in our DFT code, with a search for lower electronic states (160 atoms): 78 s on 16 vCPUs (AMD EPYC).", "HSE06-D3(BJ) single point in our DFT code, with a search for lower electronic states (160 atoms): 27 s on one H200.", "rev-vdW-DF2 single points on 3 structures in our DFT code, with a search for lower electronic states (160 atoms): 332 s on 16 vCPUs (Intel Xeon).", "RPBE single points on 3 structures in our DFT code, with a search for lower electronic states (160 atoms): 213 s on 16 vCPUs (AMD EPYC).", "HSE06-D3(BJ) single points on 3 structures in our DFT code, with a search for lower electronic states (160 atoms): 70 s on one H200.", "r²SCAN+rVV10 force constants by finite differences in our DFT code, 4 runs (158 to 160 atoms): 620 to 1,566 s each on 16 vCPUs (AMD EPYC, Intel Xeon).", "r²SCAN+rVV10 force constants by finite differences in our DFT code (2 atoms): 43 s on 8 vCPUs (Intel Xeon).", "single points of a molecule or a capped cluster in HSE06-D3(BJ), ωB97M-V, r²SCAN+rVV10, in a triple-zeta basis, in our DFT code, 5 runs (2 to 23 atoms): 7 to 48 s each on 8 vCPUs (AMD EPYC).", "CCSD(T) of a molecule or a capped cluster in a triple-zeta basis, with MP2 in a quadruple-zeta one, in our DFT code, 4 runs (21 to 23 atoms): 117 to 177 s each on 32 vCPUs (AMD EPYC, Intel Xeon).", "CCSD(T) of a molecule or a capped cluster in a triple-zeta basis, with MP2 in a quadruple-zeta one, in our DFT code (2 atoms): 6 s on 8 vCPUs (AMD EPYC)."]}